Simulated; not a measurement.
{"material": "Two layers of MgI₂, parallel", "series": ["One layer on MgI₂, parallel, on a common lattice: the upper layer changes", "MgI₂ on one layer, parallel, on a common lattice: the lower layer changes", "Bilayers of one compound, octahedral (T), with a centre of inversion: the compound changes"], "method": "Plane-wave PAW DFT in VASP, with static nuclei and a dipole correction, for a free-standing stack. It's relaxed in r²SCAN+rVV10 at 380 eV and 9×9 k-points, and again in each of rev-vdW-DF2, optB86b-vdW and LDA, on that method's own lattice. The lattice is the lone layer's. HSE06-D3(BJ) gives single points on the r²SCAN+rVV10 structures, at 350 eV and 6×6 k-points. Levels are generalised Kohn–Sham ones, on the mesh and the lines of symmetry, or for HSE06 on its mesh and at the main method's edges and valleys. Spin–orbit coupling is left out unless it's named, and starts with spin were tried in r²SCAN+rVV10. Each layer's type of structure is assumed, and it may never have been made in that form. The whole upper layer is shifted along the cell's long diagonal, and at each shift only its mean place in the plane is held. Each stacking keeps its symmetry, which in the hollows is threefold. Barriers and stresses are read from a Fourier series through those energies and slopes. Real bilayers switch by moving their walls, so the barrier gives no coercive field. The FFT grids are set by hand, so that compared runs share them, and VASP warns wherever one is under its accurate size.", "definitions": "In the eclipsed stacking the facing anions lie over each other, and the hollow ones are a third and two thirds of the cell's long diagonal from it. A stacking's letters are its planes' sites from the bottom, with capitals for the anions and a space between layers. Two layers are parallel if the sites run the same way from the first plane of each to its second. The binding energy is against the layers alone on the same lattice, per area of one interface, and a spacing is between the facing planes of atoms.", "known_errors": ["Against measurements, r²SCAN+rVV10's mean absolute error, as a share of their mean, is 16% for the steps of BN's and four dichalcogenides' parallel stacks of 2 to 6 layers (chiefly Wang et al., arXiv:2108.07659, and Cao et al., arXiv:2407.20303; 14 values, mostly too low; 18% in changes between like cases, with 13 of 16 the right way; mark met); 2.8% for a BN bilayer's steps up to 1.7 GPa (arXiv:2609.30491; 5 values, mostly too high; 13% in changes between like cases, with 10 of 10 the right way; mark met); 6% for the splittings at K between the layers of WSe₂ (2 values; 36% in changes between like cases, with 1 of 1 the right way; mark met); 7% for bilayers' shear modes (10 values, mostly too low; 29% in changes between like cases, with 4 of 4 the right way; mark met); 6% for their breathing modes (7 values, mostly too low; 48% in changes between like cases, with 5 of 5 the right way; mark met); 51% for a shear wall's width in WS₂ (Weston et al., arXiv:1911.12664, who don't define it; 1 value, too high; mark missed); 0.3% for hexagonal layers' lattice constants, against their bulk crystals' (11 values, mostly too high; 2.2% in changes between like cases, with 53 of 53 the right way; mark met); 1.6% for the distances between layers' middles, against their bulk crystals' (13 values, mostly too high; 3.4% in changes between like cases, with 67 of 67 the right way; mark met). The marks are our own, and were set beforehand.", "Barriers and binding energies weren't checked against measurements. In an early sample of these bilayers, the bridge's energy differs from the RPA's by 6% (40 cases, and 30% at worst) in r²SCAN+rVV10, and by 77% (40 cases, mostly above, and 124% at worst) in HSE06-D3(BJ). Neither the RPA nor HSE06-D3(BJ) has its own spacings, on which that energy depends steeply.", "The LDA has no long-range dispersion. Its binding energies in an early sample of bilayers differ from r²SCAN+rVV10's by 34% (144 cases, mostly below, and 50% at worst).", "In an early sample, Quantum ESPRESSO differs from VASP by 7% (47 cases, mostly below, and at worst −9.9 against +1.9 mV) in the step, and 11% (56 cases, mostly below, and 18% at worst) in the bridge's energy. Each such percentage is the sum of the differences' sizes over the sum of the values'. A later case can differ by more than the sample's worst.", "A Janus layer's own step differs between the codes through Quantum ESPRESSO's potentials, which were made for PBE. In one MoSSe layer its step is 11% under VASP's with PseudoDojo's and 5% over with SG15's, while harder potentials move VASP's by under 2%.", "Band edges and gaps weren't checked against measurements. These methods' gaps, HSE06's included, are usually under a free layer's quasiparticle gap."], "layers_from_the_bottom": [{"layer": "MgI₂", "structure": "octahedral (T)", "r²SCAN+rVV10": {"own_lattice_constant_A": 4.153, "strain_percent": 0.0, "size_of_its_own_step_V": 0.0}}], "symmetry": "The pair has a centre of inversion at every shift, so no stacking has a dipole, and it isn't a sliding ferroelectric.", "lattice_constant_A": {"r²SCAN+rVV10": 4.153, "rev-vdW-DF2": 4.154, "optB86b-vdW": 4.146, "LDA": 4.072}, "binding_energy_in_the_lower_hollow_meV_per_A2": {"r²SCAN+rVV10": 11.01, "LDA": 7.37}, "stackings": {"first hollow": {"sites": "AbC AbC", "spacing_A": {"r²SCAN+rVV10": 3.569, "rev-vdW-DF2": 3.498, "optB86b-vdW": 3.502, "LDA": 3.376}, "upward_force_left_on_the_upper_layer_eV_per_A_per_cell": {"HSE06-D3(BJ)": -0.069}, "shear_mode_of_rigid_layers_per_cm": {"r²SCAN+rVV10": 12.5, "rev-vdW-DF2": 13.1, "optB86b-vdW": 13.1, "LDA": 13.7}, "breathing_mode_of_rigid_layers_per_cm": {"r²SCAN+rVV10": 25.0, "rev-vdW-DF2": 25.8, "optB86b-vdW": 25.9, "LDA": 26.4}, "gap_eV": {"r²SCAN+rVV10": 4.199, "rev-vdW-DF2": 3.564, "rev-vdW-DF2 with spin–orbit coupling": 3.213, "optB86b-vdW": 3.609, "LDA": 3.457, "HSE06": 4.544}, "valence_and_conduction_edges_against_the_vacuum_above_eV": {"r²SCAN+rVV10": [-6.715, -2.516], "rev-vdW-DF2": [-6.53, -2.966], "rev-vdW-DF2 with spin–orbit coupling": [-6.169, -2.957], "optB86b-vdW": [-6.487, -2.878], "LDA": [-6.44, -2.983], "HSE06": [-7.035, -2.49]}, "their_places": {"r²SCAN+rVV10": ["Γ, with 50% and 50% on the layers from the bottom", "M, with 50% and 50% on the layers from the bottom"], "rev-vdW-DF2 with spin–orbit coupling": ["Γ, with 50% and 50% on the layers from the bottom", "M, with 50% and 50% on the layers from the bottom"], "HSE06": ["Γ, with 50% and 50% on the layers from the bottom", "M, with 50% and 50% on the layers from the bottom"]}}, "second hollow": {"sites": "AbC BcA", "energy_over_the_first_hollow_meV_per_cell": {"r²SCAN+rVV10": 1.82, "LDA": 3.77, "HSE06-D3(BJ)": 3.71}, "spacing_A": {"r²SCAN+rVV10": 3.589, "rev-vdW-DF2": 3.525, "optB86b-vdW": 3.527, "LDA": 3.404}, "upward_force_left_on_the_upper_layer_eV_per_A_per_cell": {"HSE06-D3(BJ)": -0.067}, "shear_mode_of_rigid_layers_per_cm": {"r²SCAN+rVV10": 12.0, "rev-vdW-DF2": 12.3, "optB86b-vdW": 12.3, "LDA": 12.8}, "breathing_mode_of_rigid_layers_per_cm": {"r²SCAN+rVV10": 25.1, "rev-vdW-DF2": 25.9, "optB86b-vdW": 26.0, "LDA": 26.3}, "gap_eV": {"r²SCAN+rVV10": 4.035, "rev-vdW-DF2": 3.407, "rev-vdW-DF2 with spin–orbit coupling": 3.054, "optB86b-vdW": 3.458, "LDA": 3.273, "HSE06": 4.4}, "valence_and_conduction_edges_against_the_vacuum_above_eV": {"r²SCAN+rVV10": [-6.71, -2.675], "rev-vdW-DF2": [-6.524, -3.118], "rev-vdW-DF2 with spin–orbit coupling": [-6.163, -3.108], "optB86b-vdW": [-6.481, -3.024], "LDA": [-6.434, -3.161], "HSE06": [-7.03, -2.63]}, "their_places": {"r²SCAN+rVV10": ["Γ, with 50% and 50% on the layers from the bottom", "M, with 50% and 50% on the layers from the bottom"], "rev-vdW-DF2 with spin–orbit coupling": ["Γ, with 50% and 50% on the layers from the bottom", "M, with 50% and 50% on the layers from the bottom"], "HSE06": ["Γ, with 50% and 50% on the layers from the bottom", "M, with 50% and 50% on the layers from the bottom"]}}, "bridge": {"sites": "midway between the hollows", "energy_over_the_first_hollow_meV_per_cell": {"r²SCAN+rVV10": 14.23, "LDA": 16.17, "HSE06-D3(BJ)": 22.51}, "spacing_A": {"r²SCAN+rVV10": 3.709, "LDA": 3.528}, "upward_force_left_on_the_upper_layer_eV_per_A_per_cell": {"HSE06-D3(BJ)": -0.067}}, "eclipsed": {"sites": "AbC CaB", "energy_over_the_first_hollow_meV_per_cell": {"r²SCAN+rVV10": 63.59, "LDA": 57.45, "HSE06-D3(BJ)": 96.41}, "spacing_A": {"r²SCAN+rVV10": 4.254, "rev-vdW-DF2": 4.168, "optB86b-vdW": 4.157, "LDA": 4.108}, "upward_force_left_on_the_upper_layer_eV_per_A_per_cell": {"HSE06-D3(BJ)": -0.056}}}, "sliding_between_the_hollows": {"methods_agree_on_the_lower_hollow": "yes", "barrier_from_the_lower_hollow_meV_per_cell": {"r²SCAN+rVV10": 14.23, "LDA": 16.23}, "barrier_from_the_lower_hollow_meV_per_A2": {"r²SCAN+rVV10": 0.953, "LDA": 1.131}, "barrier_from_the_higher_hollow_meV_per_cell": {"r²SCAN+rVV10": 12.42, "LDA": 12.46}, "largest_shear_stress_out_of_the_lower_hollow_MPa": {"r²SCAN+rVV10": 197.0, "LDA": 237.0}}, "r²SCAN+rVV10_along_the_long_diagonal": {"shift_from_the_eclipsed_stacking_A": [0.0, 1.199, 2.398, 2.997, 3.597, 4.196, 4.796, 5.994], "energy_meV_per_cell": [63.59, 40.63, 0.0, 8.05, 14.23, 9.17, 1.82, 40.93], "spacing_A": [4.254, 3.989, 3.569, 3.661, 3.709, 3.679, 3.589, 3.995]}, "r²SCAN+rVV10_structure_in_the_first_hollow": {"cell_A": [[3.5967, -2.0765, 0.0], [3.5967, 2.0765, 0.0], [0.0, 0.0, 24.0]], "fractional_positions": {"I": "0.0000 0.0000 0.2866; 0.6667 0.6667 0.4256; 0.0000 0.0000 0.5744; 0.6667 0.6667 0.7134", "Mg": "0.3333 0.3333 0.3561; 0.3333 0.3333 0.6439"}}, "run_times": ["r²SCAN+rVV10 relaxation in VASP, 6 runs (3 to 6 atoms): 105 to 282 s each on 8 vCPUs (AMD EPYC).", "r²SCAN+rVV10 relaxation in VASP, 6 runs (6 atoms): 169 to 338 s each on 16 vCPUs (AMD EPYC).", "r²SCAN+rVV10 single point and bands in VASP, 2 runs (6 atoms): 113 to 154 s each on 16 vCPUs (AMD EPYC).", "r²SCAN+rVV10 single points in VASP, 2 runs (6 atoms): 374 to 593 s each on 8 vCPUs (AMD EPYC).", "rev-vdW-DF2 relaxation in VASP, 10 runs (3 to 6 atoms): 40 to 209 s each on 8 vCPUs (AMD EPYC, Intel Xeon).", "rev-vdW-DF2 single point and bands in VASP, 2 runs (6 atoms): 83 to 91 s each on 8 vCPUs (AMD EPYC).", "rev-vdW-DF2 single point and bands with spin–orbit coupling in VASP, 2 runs (6 atoms): 207 to 213 s each on 16 vCPUs (AMD EPYC).", "rev-vdW-DF2 single points in VASP, 2 runs (6 atoms): 128 to 140 s each on 8 vCPUs (AMD EPYC, Intel Xeon).", "optB86b-vdW relaxation in VASP, 10 runs (3 to 6 atoms): 26 to 188 s each on 8 vCPUs (AMD EPYC, Intel Xeon).", "optB86b-vdW single point and bands in VASP, 2 runs (6 atoms): 73 to 111 s each on 8 vCPUs (AMD EPYC).", "optB86b-vdW single points in VASP, 2 runs (6 atoms): 170 to 206 s each on 8 vCPUs (AMD EPYC).", "LDA relaxation in VASP, 10 runs (3 to 6 atoms): 17 to 244 s each on 8 vCPUs (AMD EPYC, Intel Xeon).", "LDA single point and bands in VASP, 2 runs (6 atoms): 47 s each on 8 vCPUs (AMD EPYC).", "LDA single points in VASP, 2 runs (6 atoms): 135 to 174 s each on 8 vCPUs (AMD EPYC).", "HSE06-D3(BJ) single point in VASP, 4 runs (6 atoms): 151 to 337 s each on 32 vCPUs (AMD EPYC, Intel Xeon).", "r²SCAN+rVV10 single points with spin in VASP, 2 runs (6 atoms): 324 to 579 s each on 8 vCPUs (AMD EPYC).", "r²SCAN+rVV10 single points of the layers, together and alone, in VASP, 2 runs (6 atoms): 203 to 262 s each on 8 vCPUs (AMD EPYC)."]}